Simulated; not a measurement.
{"formula": "Eu3Y(PO4)4", "space_group": "Cm", "property": "Mössbauer parameters", "of": {"nucleus": "151Eu"}, "method": {"name": "r²SCAN", "program": "dft", "known_error": "In our tests its isomer shifts missed 26 measured ones by 1.3 mm/s on average, of a range of 14."}, "notes": ["The parameters are for atoms at rest. Velocities are for the γ ray of 21.54 keV. The coupling is eQVzz, for the ground level's tabulated quadrupole moment Q of +903 mb (Stone, IAEA, INDC(NDS)-0833, 2021). A site's number counts its element's sites in the structure's order.", "The isomer shift is against EuF₃, from the density at the nucleus by a straight line that is fitted to the measured shifts of 26 sites. It spreads the shifts of Eu(II) about half as widely again as they are measured. For Eu(III) it has held only in oxides and a fluoride. Beside Cl and Br, r²SCAN left that ion partly divalent, and its shift 4 mm/s too low. We haven't compared this nucleus's calculated couplings with measured ones.", "Spin–orbit coupling is left out, which can move the gradients at and beside Eu. In our tests it moved some heavy elements' by next to nothing, and Bi's in Bi₂Se₃ by over half.", "The gradients are those of the magnetic state, whose order, uneven filling of the orbitals or slight distortion can give a site a gradient or an asymmetry that the structure's symmetry forbids.", "The line was fitted to shifts from −13.6 to +0.8 mm/s, so one outside that range may be further off.", "The remaining notes are on the crystal's structure and ground state.", "r²SCAN puts Eu's filled 4f levels too high, which narrows the gap of a compound of divalent Eu or closes it, and its volume can be 5% too small. It also binds trivalent Eu too weakly, by about 0.6 eV for each Eu atom beyond its usual error, in our test against measurement.", "Beside the open 4f shell of trivalent Ce, Eu or Yb, the gap in r²SCAN usually opens at the 4f levels, and was 4 to 8 times too narrow in our tests on five oxides.", "r²SCAN can choose the wrong magnetic order, or give one to a crystal that really has none."], "caution": "The crystal's structure or ground state is in some doubt; see the notes after the results.", "structure": {"cell": {"a": 9.292, "b": 7.007, "c": 9.293, "beta": 97.88}, "sites": [["Eu", "2a", 0, 0, 0], ["Eu", "2a", 0.1246, 0, 0.6234], ["Eu", "2a", 0.5, 0, 0.498], ["Y", "2a", 0.6235, 0, 0.1226], ["P", "2a", 0.2501, 0, 0.2455], ["P", "2a", 0.3756, 0, 0.8744], ["P", "2a", 0.7476, 0, 0.7503], ["P", "2a", 0.8716, 0, 0.3709], ["O", "2a", 0.2106, 0, 0.8813], ["O", "2a", 0.2401, 0, 0.4093], ["O", "2a", 0.3822, 0, 0.7093], ["O", "2a", 0.4142, 0, 0.2353], ["O", "2a", 0.7062, 0, 0.3769], ["O", "2a", 0.7376, 0, 0.9143], ["O", "2a", 0.8781, 0, 0.2057], ["O", "2a", 0.9114, 0, 0.7405], ["O", "4b", 0.1709, 0.1734, 0.1674], ["O", "4b", 0.1692, 0.3277, 0.6709], ["O", "4b", 0.449, 0.327, 0.4485], ["O", "4b", 0.4542, 0.1718, 0.9527]], "relaxed_in": "r²SCAN", "starting_structure": "a guess, made by putting other elements into another crystal's structure, and relaxing or resizing it with learned potentials"}, "values": {"sites": {"Eu1": {"isomer_shift_mm_per_s": 1.4, "quadrupole_coupling_mm_per_s": null}, "Eu2": {"isomer_shift_mm_per_s": 1.0, "quadrupole_coupling_mm_per_s": null}, "Eu3": {"isomer_shift_mm_per_s": 1.2, "quadrupole_coupling_mm_per_s": null}}, "mean_isomer_shift_mm_per_s": 1.2}, "ground_state": {"method": "r²SCAN", "program": "dft", "energy_above_hull_meV_per_atom": 5, "magnetic_order": "ferromagnetic", "kind_of_order_is_decided_in_this_method": false}, "notes_on_the_results": {"notes": ["At Eu1 the calculation gives a quadrupole coupling eQVzz of +4.70 mm/s, from Vzz = +3.74 along b and η = 0.91, with Vzz in 10²¹ V/m².", "At Eu2 the calculation gives a quadrupole coupling eQVzz of +6.80 mm/s, from Vzz = +5.41 at 90° to its shortest bond (to O) and η = 0.32, with Vzz in 10²¹ V/m².", "At Eu3 the calculation gives a quadrupole coupling eQVzz of +5.71 mm/s, from Vzz = +4.55 along b and η = 0.58, with Vzz in 10²¹ V/m².", "No quadrupole coupling is given as a value, since the f shell isn't half full, and this calculation can't be relied on for which of its orbitals are filled.", "No hyperfine field is given, since in our tests at Eu and Gd its contact part was 3 to 8 times the whole measured field.", "The remaining notes are on the crystal's structure and ground state.", "Its Eu has a moment of about 6 μB, which marks it as trivalent, or nearly so. The real trivalent ion has no moment in its ground state, since its orbital moment, which is left out here, cancels its spin. r²SCAN also puts its one empty majority-spin 4f level at or just above the Fermi level, which closes any real gap or makes it far too narrow.", "The magnetic order is undecided, since the lowest states are too close to rank with confidence."]}, "run_times": {"this_property": ["r²SCAN single point with electric field gradients, 3 runs (24 atoms, 128 k-points, spin-polarised): 5.3 to 10 min each on 16 vCPUs (Intel Xeon), summing to 22 min."]}}